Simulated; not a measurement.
{"fragment": "SiH3SiHSiH3", "formula": "Si3H7", "covered_by": "CH3*, 6 in the cell, or 3.8 a nm²", "face": "PtSi(011)", "about": "Part of a network of reactions for the thermal atomic layer deposition of PtSi on itself. The slab was cut from the crystal at rev-vdW-DF2's lattice (a = 5.657, b = 3.626, c = 5.967 Å), and is 8.2 Å thick, with its lowest 50% of atoms held and Si outermost. In rev-vdW-DF2 it had the lowest surface energy of 37 endings of 9 low-index faces that aren't polar, each in its smallest cell, at chemical potentials midway between those of the film's equilibria with its two neighbouring solids. In rev-vdW-DF2's tests of this slab with Cl, CO and an adatom, a finer k-mesh than the energies' moved an energy of adsorption by up to 0.02 eV (1.4%), and more held layers by 0.11 eV (9.7%), where the percentages are of those energies' mean size.", "method": "Plane-wave PAW DFT in our DFT code. rev-vdW-DF2 made the structures and vibrations, from starts that learned potentials proposed, and r²SCAN+rVV10, optB88-vdW and RPBE are single points on those structures. optB88-vdW is close kin to rev-vdW-DF2, so their agreement shows little. RPBE has no dispersion, so it binds large fragments too weakly, to the slab and to each other. A star marks what is adsorbed. Energies are electronic, with no zero-point energy unless they say so. PET-MAD ran with D3 dispersion. The slab is Pt48Si48, with its lowest 48 atoms held, in a cell of 1.58 nm² by 25 Å, with a dipole correction. Its k-mesh is 2×2 shifted for structures and 2×2 shifted for energies, which are extrapolated from a Gaussian smearing of 0.2 eV. Each energy had a search for lower electronic states. rev-vdW-DF2's also tested for a magnet, and the other methods have spin only where it found one. In a bond or a structure the slab's atoms are marked (s) and the layer's (l), and z is from the slab's highest atom under the layer alone. Atoms count as bonded within 1.22 times the sum of their covalent radii plus 0.1 Å, and hollows of different stacking aren't told apart. Wavenumbers are with the slab held still, so by the reduced mass the stretch of a bond to one of its atoms is too low, by up to about half where that atom is much the lighter. The layer is held still too, so the stretch of a heavy atom's bond to one of its light atoms can be several times too low. The layer's copies are spectators, and whatever the equation names is added to them. Every structure has that same count, which stay whole on the slab but are arranged anew, and its energy is taken against the layer alone, as its own search arranged it, which needn't be the lowest way. What is added can squeeze the spectators into the rest of a small cell, which can cost more than on a wide face at this coverage. Only a metal atom that is added, bare or in a complex, may bond to spectators, and not if one of its ligands is their like. Any other bond to one counts as another species, and so as another step. Whether such a layer would form, or last at a process's temperature, isn't tested here.", "the_layer_alone_in_rev-vdW-DF2": {"copies_by_their_bonds": {"C to 1 Si": 6}}, "known_errors": ["Against 9 binding energies of H, O and small molecules on Ru, Rh and Ir, derived from measurements, the mean absolute error was 0.33 eV (29% of the mean size) in rev-vdW-DF2, 0.49 (43%) in r²SCAN+rVV10, 0.33 (29%) in optB88-vdW and 0.29 (25%) in RPBE. In rev-vdW-DF2, all of them were too strong. RPBE's error is mostly that of NH₃ and two alkanes, which it binds too weakly or not at all. In rev-vdW-DF2, 7 differences between them of over 0.2 eV (0.61 on average) were 25% off, and 100% had the right sign. So rev-vdW-DF2 missed our pass mark (0.2 eV and 25%, with differences under 50% off and 85% right in sign). Trends between faces are barely tested. No measured case had a halogen, a precursor or a large ligand, or was on Mo or a compound.", "That check is of clean faces. Among spectators only two values were checked, water's binding among O on Ru and CO's barrier to burning among O on Rh (with 0.44 of a layer, against the measured 0.5), and the mean absolute error was 0.18 eV (20% of the mean size) in rev-vdW-DF2, 0.33 (37%) in r²SCAN+rVV10, 0.18 (21%) in optB88-vdW and 0.27 (30%) in RPBE. These are too few for a pass.", "A lower arrangement may exist. A fragment that is no step's reactant has seldom had such a start.", "Of 161 random states and tops on covered faces, a search twice as long from another seed found one lower by over 0.1 eV for 29 (18%), by 1.12 eV at most, and only a higher one for 25. It found one for 1 of the 2 that had none.", "In 14 random cases with no spin in the narrower cells, VASP's r²SCAN+rVV10 gave the saddles' heights over their two ends within 0.008 eV of this program's on average (1.0% of their mean size), and 0.04 eV at worst."], "search": "The learned potential PET-MAD relaxed 64 starts, and then 32 changes to the lowest. Some were set aside, as it broke up (2 starts). Another learned potential relaxed the lowest again. DFT relaxed 5 of the proposed structures.", "reaction": "3 SiH4(g) → SiH3SiHSiH3* + 2.5 H2(g)", "its_energy_eV": {"covered": {"rev-vdW-DF2": -1.07, "r²SCAN+rVV10": -1.18, "optB88-vdW": -1.13, "RPBE": -0.07, "range": "1.11 eV, 129% of their mean size (0.11 eV without RPBE)", "signs": "agree"}, "clean": {"rev-vdW-DF2": -1.16, "r²SCAN+rVV10": -1.28, "optB88-vdW": -1.18, "RPBE": -0.35}}, "rise_from_the_clean_face_eV": {"rev-vdW-DF2": 0.09, "r²SCAN+rVV10": 0.1, "optB88-vdW": 0.06, "RPBE": 0.28, "range": "0.22 eV, 166% of their mean size (0.04 eV without RPBE)", "signs": "agree"}, "in_rev-vdW-DF2": {"bonded": "Si to 1 Si", "bonded_on_the_clean_face": "Si to 1 Si", "bonds_to_the_slab_Å": {"Si5–Si(s)": [2.36]}, "own_bonds_Å": {"Si1–H2": 1.49, "Si1–H3": 1.5, "Si1–H4": 1.49, "Si1–Si5": 2.35, "Si5–H6": 1.5, "Si5–Si7": 2.36, "Si7–H8": 1.49, "Si7–H9": 1.5, "Si7–H10": 1.5}, "bader_charge_e": 0.01, "bader_charges_e": {"Si1": 1.96, "Si5": 0.65, "Si7": 1.91}, "work_function_eV": {"the_layer_alone": 4.23, "with_it": 4.31}, "wavenumbers_cm-1": "50 56 72 83 94 116 130 139 239 391 423 431 481 492 534 636 671 825 852 897 904 914 923 2083 2119 2138 2149 2159 2160 2176", "to_the_nearest_spectators_Å": ["H8–H(l) 2.36", "H4–H(l) 2.39", "H6–H(l) 2.71"], "structure_Å": "Si1 0.00 0.00 2.89; H2 -0.28 -1.39 2.41; H3 -0.08 0.01 4.39; H4 -1.05 0.92 2.36; Si5 2.14 0.73 2.24; H6 2.17 2.22 2.46; Si7 3.75 -0.16 3.72; H8 5.10 -0.22 3.09; H9 3.83 0.69 4.95; H10 3.38 -1.55 4.15; Si(s) 2.71 0.34 -0.02; H(l) 6.19 -1.99 1.96; H(l) -2.79 2.55 2.25; H(l) 0.84 4.55 2.08"}, "run_times": ["a search for a fragment's layers with the learned potential PET-MAD (176 atoms): 6,573 s on 16 vCPUs (AMD EPYC).", "anneals by molecular dynamics, and relaxations with a learned potential, and not DFT (120 atoms): 118 s on one shared H100.", "relaxations with a learned potential, and not DFT, 2 runs (120 to 130 atoms): 1 s each on one shared H100.", "rev-vdW-DF2 relaxation of a slab in our DFT code, 9 runs (120 to 130 atoms): 216 to 966 s each on 16 vCPUs (AMD EPYC, Intel Xeon).", "rev-vdW-DF2 single point on a slab in our DFT code, with a search for lower electronic states, 3 runs (120 to 130 atoms): 105 to 474 s each on 16 vCPUs (AMD EPYC, Intel Xeon).", "a search for a fragment's poses with the learned potential PET-MAD (106 atoms): 419 s on 16 vCPUs (AMD EPYC).", "a search for a fragment's poses among spectators with the learned potential PET-MAD (130 atoms): 574 s on 16 vCPUs (Intel Xeon).", "r²SCAN+rVV10 single point on a slab in our DFT code, with a search for lower electronic states, 2 runs (120 to 130 atoms): 200 to 239 s each on 16 vCPUs (AMD EPYC).", "optB88-vdW single point on a slab in our DFT code, with a search for lower electronic states, 2 runs (120 to 130 atoms): 56 to 70 s each on 16 vCPUs (AMD EPYC).", "RPBE single point on a slab in our DFT code, with a search for lower electronic states, 2 runs (120 to 130 atoms): 45 to 67 s each on 16 vCPUs (AMD EPYC, Intel Xeon).", "rev-vdW-DF2 force constants of an adsorbate by finite differences in our DFT code, 2 runs (130 atoms): 527 to 795 s each on 16 vCPUs (AMD EPYC, Intel Xeon)."]}